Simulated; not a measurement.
{"molecule": "Rh(EtCp)2", "what": "The cross section and rate for the ionisation of bis(ethylcyclopentadienyl)rhodium by electrons, with its polarisability, in the gas", "formula": "C14H18Rh", "ligands": {"EtCp": "ethylcyclopentadienyl"}, "about": "Each species is calculated as one molecule in vacuum, in its lowest form found. Molecules are chosen to fill series, and some have never been made.", "series": ["The ions of M(EtCp)2, in the gas", "The ions of RhX2, in the gas"], "method": {"structure": "The lowest form found of the neutral, a doublet, from starts that the learned potential OrbMol-v2 proposed. It was relaxed in ωB97X-D3(BJ), in PySCF.", "cross_section": "The binary-encounter-Bethe (BEB) model of Kim and Rudd (Phys. Rev. A 50, 3954), a formula with no fitted constant, on the binding and kinetic energies of Hartree–Fock orbitals from PySCF 2.15.1. Those are in def2-TZVP. The level with the largest share (91%) of the orbital that ωB97X-D3(BJ)'s ion lacks is moved to ωB97M-V's vertical ionisation energy, as is any that lies above that, and the others keep Hartree–Fock's energies, which are often too deep. The rates depend strongly on those levels, so they're rougher than the peak. It's the total over all the ions that a collision gives, but leaves out excitation followed by autoionisation. Orbitals of like energies are listed together. Atoms beyond Ne have that basis uncontracted, and SBKJC core potentials, after Huo and Kim (Chem. Phys. Lett. 319, 576). Ionisation from those cores is left out.", "on_G₀W₀'s_levels": "The same sum, on ωB97X-D3(BJ)'s orbitals in that basis, with their binding energies from PySCF's G₀W₀ (density-fitted, by analytic continuation), and with no level moved. Each estimates a band of the photoelectron spectrum, without spin–orbit coupling, though beyond about 20 eV a real band often breaks up into satellites. Levels that DFT puts deeper than 40 eV only keep DFT's energies, and are marked so. A level's make-up is Löwdin's, in the free atoms' orbitals. Each spin has levels of its own, which only roughly stand for the ion's multiplets.", "dipole_and_polarisability": "ωB97M-V without its VV10 term, in PySCF, with all electrons in x2c-TZVPPall and diffuse functions. The polarisability is the electronic part alone, from the dipole in small static fields."}, "checks_against_measurements": ["On 1 measured peak cross section of a transition metal's compound, BEB on Hartree–Fock's levels is off by 0.30 Å² (2.0%), but that is too few to judge. BEB on G₀W₀'s levels is off by 9.7%.", "The rates, and the cross sections away from the peak, aren't checked.", "On 23 measured first photoelectron bands of transition metals' compounds (mostly closed shells), G₀W₀ is off by a mean of 0.25 eV (2.6%) and at most 0.7 eV, which passes the limit of 5% that was set beforehand. Their deeper levels aren't checked.", "On 16 measured polarisabilities (of hydrides, halides, three metallocenes and OsO4), ωB97M-V is off by a mean of 0.31 Å³ (3.6%), which passes the limit of 6% that was set beforehand, as do its trends. It had no case like this one, so this counts as unchecked."], "vertical_ionisation_energy_eV": {"ωB97M-V": 4.81, "PBE0-D3(BJ)": 4.72, "r²SCAN-D4": 4.66, "B2GP-PLYP-D3(BJ)": 4.44}, "Hartree–Fock_orbitals_[binding_eV,kinetic_eV,electrons]": [[5.9, 52.3, 1, "moved to the ionisation energy"], [7.9, 29.6, 1], [8.4, 29.4, 2], [9.1, 29.1, 1], [9.6, 36.1, 1], [10.2, 49.7, 1], [10.2, 64.9, 2], [10.5, 45.3, 1], [10.8, 69.7, 2], [11.1, 71.0, 1], [11.5, 69.7, 1], [12.9, 29.3, 2], [12.9, 39.3, 1], [13.1, 34.5, 3], [13.3, 37.1, 4], [13.4, 47.7, 1], [13.5, 33.2, 2], [14.1, 28.1, 2], [14.3, 35.4, 4], [14.8, 33.8, 4], [15.0, 30.1, 2], [15.1, 33.2, 3], [15.7, 33.7, 1], [15.8, 30.0, 3], [16.0, 38.1, 1], [16.4, 25.3, 2], [17.0, 23.3, 2], [18.5, 31.2, 4], [19.6, 32.5, 4], [20.1, 35.2, 4], [22.9, 36.0, 4], [25.7, 40.2, 5], [26.2, 41.2, 3], [28.5, 36.2, 4], [31.8, 38.2, 4], [62.7, 64.8, 3], [64.7, 65.1, 2], [65.9, 64.8, 1], [101.4, 43.2, 2], [305.6, 435.9, 28]], "BEB_cross_section_Å²": {"8 eV": 0.778, "10 eV": 1.83, "12 eV": 3.49, "15 eV": 6.79, "20 eV": 14.4, "30 eV": 25.9, "50 eV": 35.6, "70 eV": 37.7, "100 eV": 36.8, "200 eV": 29.3, "500 eV": 17.3, "1000 eV": 10.5}, "its_peak": {"eV": 74, "Å²": 37.7}, "BEB_rate_coefficient_for_Maxwellian_electrons_m³_per_s": {"kT = 2 eV": {"value": 2.8e-15, "with_the_methods'_highest_and_lowest_ionisation_energies": [2.8e-15, 3.4e-15]}, "kT = 3 eV": {"value": 1.3e-14, "with_the_methods'_highest_and_lowest_ionisation_energies": [1.3e-14, 1.4e-14]}, "kT = 5 eV": {"value": 6.1e-14, "with_the_methods'_highest_and_lowest_ionisation_energies": [6.1e-14, 6.3e-14]}, "kT = 10 eV": {"value": 2.7e-13, "with_the_methods'_highest_and_lowest_ionisation_energies": [2.7e-13, 2.8e-13]}}, "on_G₀W₀'s_levels": {"G₀W₀_levels_[binding_eV,kinetic_eV,electrons,make-up]": [[4.8, 62.9, 1, "64% C 2p, 36% Rh 4d"], [7.7, 67.9, 2, "88% Rh 4d"], [8.0, 68.8, 2, "86% Rh 4d"], [8.1, 31.8, 2, "93% C 2p"], [8.2, 60.6, 1, "69% Rh 4d, 30% C 2p"], [8.3, 31.3, 1, "95% C 2p"], [8.4, 69.5, 1, "86% Rh 4d"], [8.5, 39.9, 1, "77% C 2p, 21% Rh 4d"], [9.5, 41.7, 1, "66% C 2p, 29% Rh 4d"], [9.9, 45.4, 2, "58% C 2p, 32% Rh 4d"], [10.6, 50.6, 1, "51% C 2p, 38% Rh 4d"], [12.1, 35.1, 10, "72% C 2p, 24% H 1s"], [12.4, 33.5, 2, "72% C 2p, 25% H 1s"], [13.0, 30.5, 2, "77% C 2p"], [13.0, 35.1, 4, "74% C 2p, 22% H 1s"], [13.5, 34.4, 6, "73% C 2p, 22% H 1s"], [13.6, 29.4, 2, "78% C 2p"], [13.8, 34.8, 2, "64% C 2p, 24% H 1s"], [14.4, 30.8, 4, "70% C 2p, 22% H 1s"], [15.1, 26.1, 2, "68% C 2p, 26% H 1s"], [15.6, 23.7, 2, "69% C 2p, 24% H 1s"], [16.6, 32.6, 4, "61% C 2p, 20% H 1s"], [17.4, 32.0, 4, "52% C 2p, 25% H 1s"], [17.8, 35.9, 4, "50% C 2p, 24% C 2s"], [20.2, 36.8, 4, "38% C 2s, 31% C 2p"], [22.1, 41.5, 8, "53% C 2s, 29% C 2p"], [24.5, 37.0, 4, "59% C 2s"], [26.7, 38.8, 4, "64% C 2s, 24% C 2p"], [55.6, 65.2, 4, "98% Rh 4p", "DFT's"], [56.5, 65.2, 2, "98% Rh 4p", "DFT's"], [89.3, 43.8, 2, "96% Rh 4s", "DFT's"], [279.7, 435.5, 28, "99% C 1s", "DFT's"]], "BEB_cross_section_Å²": {"8 eV": 0.737, "10 eV": 2.63, "12 eV": 4.87, "15 eV": 10.0, "20 eV": 19.5, "30 eV": 32.8, "50 eV": 43.1, "70 eV": 45.0, "100 eV": 43.4, "200 eV": 34.1, "500 eV": 19.9, "1000 eV": 12.0}, "its_peak": {"eV": 70, "Å²": 45.0}, "BEB_rate_coefficient_for_Maxwellian_electrons_m³_per_s": {"kT = 2 eV": 3.6e-15, "kT = 3 eV": 1.7e-14, "kT = 5 eV": 8.1e-14, "kT = 10 eV": 3.5e-13}, "agreement": "Its first level, at 4.75 eV, is 1% below ωB97M-V's vertical ionisation energy. Its peak is 19% above that on Hartree–Fock's levels, and its rate at kT = 3 eV is 35% above theirs."}, "in_ωB97M-V": {"dipole_moment_D": 0.53, "mean_polarisability_Å³": 27.8}, "atoms_in_ωB97X-D3(BJ)_Å": "Rh 0.000 0.000 0.000; C -0.846 1.025 -1.869; C -1.672 -0.065 -1.455; C -3.131 -0.004 -1.083; C -3.559 1.323 -0.461; C -0.913 -1.285 -1.628; C 0.393 -0.936 -2.024; C 0.452 0.503 -2.120; H -1.127 2.077 -1.882; H -3.350 -0.832 -0.389; H -3.733 -0.200 -1.988; H -4.616 1.293 -0.154; H -2.946 1.555 0.424; H -3.444 2.156 -1.173; H -1.288 -2.291 -1.446; H 1.221 -1.621 -2.206; H 1.325 1.080 -2.422; C -0.272 1.090 1.975; C -0.603 -0.310 2.108; C -1.944 -0.842 2.542; C -2.211 -2.284 2.114; C 0.603 -1.063 1.939; C 1.615 -0.157 1.529; C 1.081 1.183 1.592; H -0.969 1.918 2.101; H -2.014 -0.765 3.642; H -2.729 -0.180 2.142; H -3.225 -2.601 2.404; H -2.112 -2.390 1.022; H -1.499 -2.981 2.582; H 0.701 -2.146 2.006; H 2.645 -0.415 1.284; H 1.632 2.098 1.376", "run_times": ["ωB97X-D3(BJ) relaxations of a neutral species, with its vibrations, and its single points in four functionals and with spin–orbit coupling, and its ions at that structure, its Hartree–Fock orbitals and its dipole in small fields, in PySCF (33 atoms): 6,821 s on 16 vCPUs (AMD EPYC).", "ωB97X-D3(BJ) single points of a neutral and its cation, with the neutral's Hartree–Fock orbitals and G0W0 levels, in PySCF (33 atoms): 1,934 s on 32 vCPUs (AMD EPYC)."]}